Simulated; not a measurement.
{"formula": "Ta2W2O11", "space_group": "R-3m", "property": "electronic permittivity and Born charges", "method": {"name": "HSE06 perturbation theory, with the ions held, on the structure from r²SCAN+rVV10", "program": "dft", "known_error": "In our tests of HSE06 on 19 crystals without moments, the electronic permittivity was typically 2% from the measured one, and at worst 35% too low."}, "notes": ["The indices and the reflectance, at normal incidence, hold well below the gap and above the vibrations, and the polarisability is by Clausius and Mossotti's relation. A single permittivity is a mean over directions, and the single index and the reflectance follow from the mean electronic permittivity. The principal indices are listed lowest first, and the birefringence is their spread.", "Tensors have x along a and y in the plane of a and b, and a Born tensor is that of the atom at its site's listed position, with a row for each direction of the field. An element's sites are numbered in the structure's order.", "The structure's stability wasn't tested in HSE06.", "The values leave out spin–orbit coupling.", "The remaining notes are on the crystal's structure and ground state.", "In a wide-gap oxide of Ti, V, Nb, Ta, Mo or W, the gap in r²SCAN+rVV10 is typically 0 to 15% below the measured edge of absorption, by our tests.", "With spin–orbit coupling a gap in r²SCAN+rVV10 is usually too narrow, so it needn't be nearer the real one than the gap without."], "values": {"electronic_permittivity": 3.76, "refractive_index": 1.94, "principal_refractive_indices": [1.872, 1.971, 1.971], "birefringence": 0.099, "reflectance_below_the_gap": 0.102, "electronic_polarisability_Å3_per_formula_unit": 26.3, "electronic_permittivity_tensor": [[3.88, 0, 0], [0, 3.88, 0], [0, 0, 3.5]], "born_charges_e": [{"site": "Ta", "mean": 8.42, "tensor": [[9.05, 0, 0], [0, 9.05, 0], [0, 0, 7.15]]}, {"site": "W", "mean": 4.9, "tensor": [[5.09, 0, 0], [0, 5.09, 0], [0, 0, 4.5]]}, {"site": "O1", "mean": -1.38, "tensor": [[-0.73, 0, 0], [0, -0.73, 0], [0, 0, -2.68]]}, {"site": "O2", "mean": -3.11, "tensor": [[-1.31, 0, 0], [0, -5.68, 2.51], [0, 2.07, -2.34]]}, {"site": "O3", "mean": -2.43, "tensor": [[-3.62, 1.55, 1.8], [1.55, -1.83, -1.04], [1.5, -0.87, -1.82]]}]}, "structure": {"cell": {"a": 5.644, "c": 24.98}, "sites": [["Ta", "6c", 0, 0, 0.1271], ["W", "6c", 0, 0, 0.3843], ["O", "6c", 0, 0, 0.3153], ["O", "9d", 0.5, 0, 0.5], ["O", "18h", 0.1611, 0.8389, 0.0754]], "relaxed_in": "r²SCAN+rVV10", "starting_structure": "a calculated one from the Open Quantum Materials Database"}, "ground_state": {"method": "r²SCAN+rVV10", "program": "dft", "energy_above_hull_meV_per_atom": 58, "magnetic_order": "none"}, "run_times": {"this_property": ["HSE06 single point (15 atoms, 16 k-points): 11 s on 16 vCPUs (AMD EPYC).", "HSE06 DFPT permittivity and Born charges with their ground state, 2 runs (15 atoms): 2.7 min (16 k-points) and 4.4 min (49 k-points) on 16 vCPUs (AMD EPYC).", "Together these used 2.0 vCPU-hours."]}}